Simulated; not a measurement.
{"formula": "Li2NiH6", "space_group": "Fm-3m", "property": "spin–orbit splittings at the band edges", "method": {"name": "r²SCAN with spin–orbit coupling", "program": "dft", "known_error": "In our tests on 11 semiconductors with no atom heavier than tellurium, r²SCAN's split-off energies were typically 5% under the measured ones (in Carrier and Wei, arXiv:cond-mat/0403409), while its gaps are usually too narrow, and its spin splittings have had only one test against measurement (Sakano et al., arXiv:1205.3005)."}, "notes": ["The bands, and so the gap, were made self-consistent with spin–orbit coupling, with no atom moved.", "The crystal has an inversion, which with time reversal keeps every level twofold, so no band's spins are split.", "Coordinates of k are in the reciprocal axes of the conventional cell.", "The remaining notes are on the crystal's structure and ground state.", "The gap in r²SCAN is typically 20 to 30% too narrow, by our tests."], "values": {"r²SCAN_gap_without_the_coupling_eV": 2.67, "r²SCAN_gap_with_the_coupling_eV": 2.67, "valence_top_at": "near k = (0.36, 0.36, 0)", "conduction_bottom_at": "X", "valence_spin_splitting_meV": 0, "valence_spin_splitting_coefficient_α_eV_Å": 0, "conduction_spin_splitting_meV": 0, "conduction_spin_splitting_coefficient_α_eV_Å": 0}, "structure": {"cell": {"a": 6.371}, "sites": [["Li", "8c", 0.25, 0.25, 0.25], ["Ni", "4a", 0, 0, 0], ["H", "24e", 0.2323, 0, 0]], "relaxed_in": "r²SCAN", "starting_structure": "a calculated one from the Alexandria database"}, "ground_state": {"method": "r²SCAN", "program": "dft", "energy_above_hull_meV_per_atom": 8, "magnetic_order": "none"}, "notes_on_the_results": {"notes": ["Without the coupling, neither edge is a threefold level that lies clear of the other bands, so no split-off energy is given."]}, "run_times": {"this_property": ["r²SCAN+SOC single point with band energies (9 atoms, 5×5×5 k-mesh, with a search for the band edges over many further k-points): 4 s on 16 vCPUs (Intel Xeon)."]}}